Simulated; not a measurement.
{"material": "amorphous Si₄₇C₃₀N₁₇H₆ at 2.497 g/cm³", "nominal_atomic_percent": {"C": 30.0, "H": 6.0, "N": 17.0, "Si": 47.0}, "how_its_cells_were_made": "Learned potentials (NEPs) cooled 6 melts of about 105 atoms (starting temperature 3600 to 4000 K) at 8.8 to 540 K/ps, at the stated density. Of several coolings of each, the amorphous one of lowest energy was annealed by the learned potential PET-MAD. The amorphous ones were 5 from the NEP fitted to PBEsol. VASP, in r²SCAN+rVV10 without spin, then relaxed each glass's atoms at 0 K. Springs hindered gas molecules from forming while it was hot. The density is an input. So fast a quench leaves far more dangling bonds than a real film has, and the composition may really crystallise or unmix.", "remarks": ["Some of these results are doubtful; see the notes after them."], "cell": "Number 3 of 5. One cell's values scatter about the glass's.", "atoms_in_the_cell": {"C": 31, "H": 7, "N": 17, "Si": 48}, "structure": {"method": "A learned potential's quench, last relaxed in r²SCAN+rVV10 by our DFT code.", "cubic_cell_side_angstrom": 10.934, "positions_angstrom": {"C": [[3.97, 10.84, 7.85], [4.4, 0.79, 3.25], [8.35, 4.02, 8.82], [8.36, 8.74, 0.02], [7.04, 7.41, 5.16], [1.74, 7.8, 7.43], [3.56, 5.92, 1.4], [3.84, 6.59, 4.78], [7.69, 7.15, 8.32], [6.44, 1.56, 8.78], [8.13, 9.64, 3.25], [2.31, 1.8, 5.78], [6.06, 5.03, 6.89], [3.72, 2.95, 8.66], [1.45, 6.03, 9.75], [0.72, 10.6, 7.4], [6.64, 0.15, 0.92], [10.37, 3.25, 4.5], [5.19, 2.25, 5.7], [0.32, 2.96, 7.35], [4.91, 8.0, 7.08], [7.41, 1.71, 3.56], [2.56, 3.75, 3.83], [2.7, 8.53, 10.37], [0.78, 5.64, 5.78], [2.96, 4.84, 6.97], [6.67, 4.81, 1.07], [9.77, 8.37, 5.95], [4.74, 6.07, 9.53], [3.2, 9.71, 5.38], [9.37, 5.9, 10.8]], "H": [[10.86, 9.85, 3.87], [1.13, 1.39, 3.31], [1.22, 10.2, 1.14], [9.25, 6.32, 0.88], [1.14, 1.18, 10.46], [0.96, 10.69, 8.48], [7.56, 9.51, 7.02]], "N": [[5.02, 8.73, 3.26], [0.58, 4.88, 1.8], [8.1, 2.55, 0.14], [3.8, 10.69, 0.36], [9.26, 5.4, 6.5], [9.01, 3.69, 2.16], [5.09, 2.13, 0.38], [7.06, 4.4, 4.23], [9.52, 6.02, 3.83], [9.59, 0.56, 5.54], [6.09, 10.33, 5.29], [5.62, 9.06, 9.74], [2.38, 3.13, 0.75], [9.4, 1.53, 8.4], [7.89, 2.68, 6.28], [10.93, 3.54, 10.25], [10.51, 8.2, 8.94]], "Si": [[5.48, 6.62, 5.92], [7.75, 6.03, 4.04], [4.84, 9.81, 6.47], [10.56, 4.19, 6.11], [1.27, 7.83, 9.32], [0.17, 5.16, 10.89], [10.21, 4.55, 3.05], [3.13, 6.63, 10.53], [2.42, 0.05, 6.56], [5.75, 7.56, 8.75], [2.26, 3.09, 7.3], [6.89, 9.69, 10.71], [3.18, 8.0, 6.18], [0.1, 8.78, 7.32], [1.16, 2.46, 4.36], [3.7, 9.91, 3.52], [0.8, 2.39, 0.34], [4.51, 7.01, 2.95], [9.02, 7.5, 9.7], [4.95, 5.05, 0.27], [8.13, 4.35, 10.7], [6.72, 6.44, 2.07], [5.89, 0.97, 4.49], [4.87, 0.73, 1.35], [2.31, 4.44, 1.99], [8.08, 8.39, 1.77], [2.59, 5.2, 5.15], [4.01, 9.86, 9.72], [8.81, 2.03, 4.92], [3.82, 3.1, 10.62], [7.34, 3.56, 2.7], [6.64, 1.68, 10.59], [3.68, 2.25, 4.54], [7.9, 5.37, 7.65], [6.49, 3.6, 5.73], [7.87, 2.31, 8.03], [4.87, 1.62, 7.89], [9.62, 9.87, 4.69], [7.96, 0.42, 2.28], [1.58, 5.95, 7.54], [2.61, 9.63, 1.09], [4.5, 4.72, 8.07], [10.46, 1.07, 7.09], [6.53, 9.01, 4.19], [10.08, 3.13, 8.81], [10.12, 6.54, 5.42], [8.01, 8.13, 6.7], [9.38, 2.15, 1.29]]}}, "density": {"method": "It's an input.", "g_per_cm3": 2.5}, "pressure": {"method": "The static pressure at that density, in r²SCAN+rVV10 by our DFT code.", "known_error": "It was within 1.5 GPa of VASP's in 19 films. It depends on the quench, and isn't a prediction of a deposited film's stress.", "caution": "Some of these results are doubtful; see the notes after them.", "gpa": -11.7, "notes_on_the_results": {"caution": ["At this density the quenched network is strongly stretched, so the values below aren't those of a film that is free of stress."]}}, "thermal_conductivity": {"method": "Calculated by the harmonic theory of Allen and Feldman, in r²SCAN+rVV10 without spin, by our plane-wave PAW DFT code. That relaxed the cell's atoms again at its volume, to 0.003 eV/Å, and found its force constants by perturbation theory, at 500 eV and the k-point (¼, ¼, ¼). They were interpolated to 4×4×4 wavevectors, with the long-ranged forces of the Born charges. A mode's diffusivity sums its couplings to the others by the heat flux, and we gave that sum's delta function a Gaussian's standard deviation of 1.7 meV, which is four spacings of the lower half of the modes. The modes have Bose–Einstein statistics, and the structure is frozen at every temperature. Anharmonicity, the long free paths of sound waves, any electrons' heat and a film's interfaces are left out.", "known_error": "It failed its check, and can read far too low. For 17 films of silicon nitride, silicon and carbon at room temperature, it gave a median 0.7 of the measured value, and 0.4 to 1.0 for eight in ten. It told them apart no better than one constant does. Hydrogenated silicon came out at a third of the measured value, and a bulk diamond-like carbon at under a tenth. Three carbon films read 0.8 to 1.5 at room temperature, and 0.4 to 0.9 at 100 K.", "cautions": ["Some of these results are doubtful; see the notes after them."], "at_300_k_w_per_m_k": 1.12, "along_x_y_and_z_at_300_k_w_per_m_k": [1.19, 1.12, 1.04], "by_temperature_w_per_m_k": {"100 K": 0.463, "150 K": 0.715, "200 K": 0.895, "250 K": 1.02, "300 K": 1.12, "400 K": 1.23, "500 K": 1.3, "600 K": 1.34}, "notes_on_the_results": {"cautions": ["In this cell, halving or doubling the Gaussian changes the value at 300 K by 11%.", "In this cell, halving or doubling the Gaussian changes the value at 100 K by 24%."]}}, "dielectric_response": {"method": "Perturbation theory in r²SCAN+rVV10 by our DFT code, on a shifted 2×2×2 mesh, with the ions' part from the harmonic modes at Γ. One soft mode can dominate that part in a cell.", "known_error": "These weren't checked against measurements, and defect levels in a quenched cell's gap can inflate them. In 16 cells the electronic constant was a median 7% above that of a method in VASP, and the static one 11%.", "electronic_dielectric_constant": 6.2, "static_dielectric_constant": 10.0, "mean_born_charges_e": {"C": -2.44, "H": -0.41, "N": -2.81, "Si": 2.63}}, "notes_on_the_results": {"remarks": ["1 of the 6 melts ended with crystallites or stacked layers, and is left out."]}, "run_times": ["r²SCAN+rVV10 relaxation, perturbation theory with a field and Allen–Feldman sums in our DFT code (103 atoms): 696 s on 16 vCPUs (AMD EPYC)."]}